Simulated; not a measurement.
{"material": "amorphous SiO₂/largely crystalline HfO₂ with an oxide layer of 50% P and 50% Zr", "family": "dipole layers between amorphous silica and largely crystalline hafnia", "design": {"dopant": "Zr", "codopant": "P", "share": 50}, "added_cations_1e14_per_cm2": {"P": 3.63, "Zr": 3.63}, "method": "Learned potentials made this structure. NEP89 quenched the two films, and PET-MAD relaxed them, and then, with every mass set to 25 u, melted the middle of the stack at 5000 K, held it at 3200 K for 4.5 ps, cooled it to 1400 K in 9 ps and then to 100 K, and relaxed it. r²SCAN at 500 eV (PAW, Γ point, dipole correction) then relaxed it for up to 12 steps, towards 0.12 eV/Å. Atoms tagged 0 stayed where the potentials put them, and those tagged 2 moved as one body. The undoped stacks' and crystalline oxides' values were calculated beforehand in the DFT code, with the same PAW files. A threshold shift is the vacuum step of a blank, which is the same stack with a layer of HfO₂, less this stack's. In trials with P alone, no chain of bonds joined the silica to the hafnia in 3 of 16 cells. The shift of such a cell is that of two separate faces with the oxide between them, and not of a bonded gate stack.", "check_against_measurements": "This method missed its check: for six elements, differences between mean shifts were 0.32 V off, where 0.25 was allowed and predicting no change gives 0.44. That supports a large change's direction, and not its size. The other quantities are unchecked. No measured shift was compared for P. No measured shift was compared for Zr.", "limits": "There is no silicon channel, gate metal or fixed charge, and the layer was put at the interface by hand. The potentials have no explicit long-range electrostatics. PET-MAD's energies favour large dipoles more than r²SCAN's do, so it probably exaggerates differences between layers. The slab's free faces can set its gap. The melt's height is fixed by an assumed volume for each oxide, which the added thickness mostly repeats.", "note": "This is one small glass. Its step scatters from glass to glass by 0.6 to 1.2 V, depending on the layer, so only the mean of many is a prediction. A state's shares are as the DFT code divides it among the atoms, and another division would give other shares.", "zero_of_the_shifts": "The blank only adds HfO₂ to HfO₂, which should shift nothing, yet its vacuum step lies 0.26 ± 0.05 V from that of the stack with no layer, for an unknown cause. So the zero of these shifts is unsure by about that much, and those from the blank were mostly more negative than the measured ones.", "threshold_shift_of_all_cells_V": {"mean": -0.347, "standard_error": 0.082, "cells": 127, "mean_from_the_stack_with_no_layer": -0.082}, "r2SCAN": {"vacuum_step_hafnia_less_silica_eV": -1.456, "slab_gap_eV": 4.049, "highest_filled_state_shares": {"O": 0.95, "Si": 0.0, "Hf": 0.05, "Zr": 0.0, "P": 0.0}, "lowest_empty_state_shares": {"O": 0.33, "Si": 0.01, "Hf": 0.21, "Zr": 0.45, "P": 0.01}, "threshold_shift_V": -0.128, "largest_force_left_eV_per_angstrom": 0.064, "dopants": {"P": {"effective_coordination_number": 3.81, "oxygen_bond_angstrom": 1.528, "share_of_its_oxygens_on_Si": 0.25, "share_of_its_oxygens_on_Hf": 0.56}, "Zr": {"effective_coordination_number": 4.73, "oxygen_bond_angstrom": 2.032, "share_of_its_oxygens_on_Si": 0.45, "share_of_its_oxygens_on_Hf": 0.5}}, "Si_O_Si_bridges": 40, "oxygens_on_one_Si": 16, "O_O_bonds": 0}, "structure_from_the_learned_potentials": {"cell_angstrom": [10.5, 10.5, 30.0], "elements": "O O Si O O O O Si O O O Si O O O Si O Si Si O O O O O O O Si O Si Si O O O Si O O Si O Si O Si O O O O Si O O Si O Si O O O O Si O O Si O O Si Si O O Si Si O Si Si O O O Hf O Hf O Hf Hf Hf Hf Hf O O O O O Hf O O O O O O O Hf O Hf O Hf O Hf O O Hf O Hf O Hf O O O Hf O O O O Hf O O O O O Hf O Hf Hf O O O Hf O Hf O O O O Hf O Hf O O O O Zr O O O O P O P Zr O O O O O P O O Zr O O P O O Zr O O", "tags": "01110110011110011111010011011001010100000110011000001100011110110000110111122212122222121112121122212221112212111122212212121121121111112222212111111111111111111111111111", "positions_angstrom": [[8.967, 6.445, 8.382], [2.355, 1.175, 11.67], [1.782, 7.684, 12.542], [5.021, 6.75, 9.986], [9.405, 0.626, 8.268], [5.373, 7.868, 12.455], [9.326, 4.964, 10.526], [9.169, 3.607, 6.513], [5.308, 5.463, 5.554], [5.688, 3.582, 13.853], [8.92, 10.312, 10.812], [7.945, 0.846, 11.528], [1.468, 9.232, 12.128], [7.286, 8.563, 8.146], [1.901, 3.538, 7.795], [1.83, 2.674, 11.818], [0.474, 3.056, 12.527], [2.064, 4.387, 9.145], [9.833, 10.225, 9.508], [2.94, 9.575, 9.995], [4.008, 9.13, 7.635], [3.65, 4.707, 9.312], [6.119, 5.39, 7.987], [0.86, 5.498, 9.055], [6.788, 1.131, 10.442], [8.6, 2.294, 11.786], [3.455, 10.267, 8.63], [8.876, 4.65, 13.1], [1.884, 10.274, 10.997], [6.698, 5.622, 6.435], [3.082, 10.198, 5.473], [0.734, 0.284, 10.017], [2.336, 0.606, 7.806], [9.385, 3.151, 12.904], [7.866, 4.524, 6.088], [9.202, 2.323, 14.286], [9.377, 0.523, 6.641], [7.292, 7.122, 6.079], [1.704, 3.716, 6.192], [3.676, 7.601, 5.339], [1.979, 0.696, 6.212], [3.062, 3.206, 13.024], [7.516, 0.089, 12.906], [3.804, 6.419, 7.519], [4.608, 0.813, 9.153], [6.046, 4.086, 15.394], [4.908, 2.695, 11.301], [8.884, 2.026, 6.189], [8.414, 7.812, 9.056], [9.402, 3.874, 8.098], [4.685, 5.792, 8.71], [0.396, 0.261, 6.064], [1.892, 3.463, 10.459], [2.218, 7.788, 14.112], [2.661, 4.949, 5.63], [9.754, 5.168, 9.003], [0.123, 4.007, 5.831], [0.492, 6.8, 12.233], [4.736, 3.709, 12.535], [4.744, 5.242, 12.124], [8.091, 7.474, 10.612], [7.172, 8.71, 6.512], [1.275, 4.887, 16.224], [4.877, 0.143, 11.879], [8.358, 9.813, 6.143], [4.127, 9.036, 6.018], [3.829, 6.07, 5.936], [2.122, 2.226, 5.636], [4.576, 6.795, 11.558], [5.205, 1.163, 10.666], [5.762, 9.239, 5.846], [9.8, 8.701, 9.022], [7.331, 1.219, 19.924], [0.361, 3.119, 19.024], [0.202, 6.054, 15.97], [3.776, 9.348, 23.126], [0.274, 5.467, 24.606], [2.023, 1.512, 24.229], [5.707, 9.63, 13.385], [7.271, 4.104, 23.136], [5.611, 7.882, 20.595], [2.024, 6.764, 24.234], [9.014, 5.514, 22.654], [7.276, 7.912, 24.661], [9.012, 0.264, 22.643], [0.274, 7.91, 24.657], [3.934, 9.312, 21.04], [0.274, 4.101, 23.131], [6.448, 0.574, 15.039], [5.84, 0.81, 17.915], [4.014, 7.413, 16.514], [5.527, 8.234, 22.845], [5.758, 3.419, 18.993], [2.023, 5.513, 22.651], [0.122, 4.506, 20.79], [9.856, 8.232, 17.488], [7.271, 2.659, 24.658], [7.273, 9.35, 23.126], [9.02, 2.988, 22.842], [8.757, 5.381, 20.379], [9.023, 8.234, 22.842], [0.273, 9.349, 23.128], [7.268, 0.217, 24.6], [10.101, 1.622, 20.049], [5.506, 0.226, 19.912], [0.164, 9.376, 21.072], [9.019, 1.513, 24.228], [5.522, 2.987, 22.845], [1.983, 8.805, 20.562], [5.525, 5.516, 22.652], [0.262, 3.909, 17.062], [4.083, 6.576, 20.518], [7.199, 2.349, 18.25], [1.852, 9.938, 18.982], [3.775, 0.214, 24.599], [2.025, 2.984, 22.839], [0.274, 2.657, 24.652], [9.021, 0.051, 20.428], [5.521, 0.264, 22.641], [3.774, 7.909, 24.656], [7.325, 4.181, 21.028], [2.024, 8.234, 22.842], [9.2, 9.518, 18.719], [5.525, 6.763, 24.239], [4.871, 5.22, 15.707], [4.905, 1.035, 16.158], [5.522, 1.51, 24.229], [3.233, 0.118, 17.085], [3.813, 4.116, 21.07], [0.266, 0.217, 24.599], [5.472, 4.848, 20.231], [7.099, 9.389, 21.024], [2.268, 5.401, 20.522], [6.957, 6.474, 20.127], [1.474, 7.109, 19.851], [9.423, 6.461, 18.554], [7.27, 5.467, 24.616], [9.022, 6.764, 24.238], [3.77, 2.656, 24.658], [3.774, 4.101, 23.133], [2.021, 0.262, 22.646], [2.02, 4.14, 19.11], [3.774, 5.466, 24.608], [4.202, 9.993, 14.793], [8.403, 0.824, 15.199], [8.746, 3.972, 18.696], [1.735, 4.04, 14.903], [6.004, 2.813, 16.383], [1.099, 8.696, 16.744], [2.451, 2.698, 14.575], [4.826, 5.709, 18.191], [2.586, 0.651, 18.414], [9.041, 5.21, 16.926], [3.674, 1.085, 19.395], [3.681, 2.57, 15.438], [6.721, 8.43, 14.846], [1.606, 1.738, 18.064], [5.46, 9.006, 19.03], [8.164, 8.057, 15.026], [9.026, 9.302, 15.547], [8.353, 7.208, 16.342], [2.762, 8.777, 15.702], [2.673, 5.397, 16.876], [8.756, 7.428, 13.809], [4.148, 5.936, 16.894], [7.49, 4.701, 15.768], [8.572, 1.594, 16.948], [9.116, 6.323, 11.974], [2.989, 7.079, 11.659], [1.629, 1.503, 14.417]]}, "structure_after_r2SCAN": {"cell_angstrom": [10.5, 10.5, 30.0], "elements": "O O Si O O O O Si O O O Si O O O Si O Si Si O O O O O O O Si O Si Si O O O Si O O Si O Si O Si O O O O Si O O Si O Si O O O O Si O O Si O O Si Si O O Si Si O Si Si O O O Hf O Hf O Hf Hf Hf Hf Hf O O O O O Hf O O O O O O O Hf O Hf O Hf O Hf O O Hf O Hf O Hf O O O Hf O O O O Hf O O O O O Hf O Hf Hf O O O Hf O Hf O O O O Hf O Hf O O O O Zr O O O O P O P Zr O O O O O P O O Zr O O P O O Zr O O", "tags": "01110110011110011111010011011001010100000110011000001100011110110000110111122212122222121112121122212221112212111122212212121121121111112222212111111111111111111111111111", "positions_angstrom": [[8.967, 6.445, 8.382], [2.28, 1.167, 11.664], [1.65, 7.61, 12.456], [4.982, 6.738, 9.997], [9.405, 0.626, 8.268], [5.119, 7.849, 12.44], [9.284, 4.929, 10.511], [9.169, 3.607, 6.513], [5.308, 5.463, 5.554], [5.42, 3.437, 13.818], [8.836, 10.287, 10.797], [7.838, 0.772, 11.547], [1.47, 9.198, 12.128], [7.286, 8.563, 8.146], [1.901, 3.538, 7.795], [1.678, 2.64, 11.771], [0.302, 2.995, 12.447], [2.057, 4.386, 9.141], [9.787, 10.222, 9.518], [2.905, 9.576, 9.982], [4.008, 9.13, 7.635], [3.641, 4.704, 9.31], [6.119, 5.39, 7.987], [0.86, 5.498, 9.055], [6.694, 1.103, 10.476], [8.444, 2.229, 11.827], [3.455, 10.267, 8.63], [8.763, 4.576, 13.13], [1.849, 10.254, 10.996], [6.698, 5.622, 6.435], [3.082, 10.198, 5.473], [0.674, 0.273, 10.054], [2.336, 0.606, 7.806], [9.243, 3.068, 12.94], [7.866, 4.524, 6.088], [9.045, 2.217, 14.313], [9.377, 0.523, 6.641], [7.292, 7.122, 6.079], [1.704, 3.716, 6.192], [3.676, 7.601, 5.339], [1.979, 0.696, 6.212], [2.846, 3.225, 12.996], [7.386, -0.021, 12.901], [3.804, 6.419, 7.519], [4.608, 0.813, 9.153], [5.689, 3.958, 15.352], [4.75, 2.693, 11.261], [8.884, 2.026, 6.189], [8.414, 7.812, 9.056], [9.402, 3.874, 8.098], [4.685, 5.792, 8.71], [0.396, 0.261, 6.064], [1.834, 3.453, 10.438], [2.088, 7.577, 14.018], [2.661, 4.949, 5.63], [9.754, 5.168, 9.003], [0.123, 4.007, 5.831], [0.281, 6.85, 12.176], [4.516, 3.678, 12.5], [4.59, 5.218, 12.134], [8.011, 7.452, 10.584], [7.172, 8.71, 6.512], [0.918, 4.745, 16.208], [4.736, 0.162, 11.867], [8.358, 9.813, 6.143], [4.127, 9.036, 6.018], [3.829, 6.07, 5.936], [2.122, 2.226, 5.636], [4.403, 6.748, 11.521], [5.116, 1.176, 10.669], [5.762, 9.239, 5.846], [9.792, 8.696, 9.044], [6.848, 0.91, 19.8], [-0.173, 2.817, 18.846], [-0.107, 5.978, 16.057], [3.236, 9.024, 22.935], [-0.266, 5.143, 24.415], [1.483, 1.188, 24.038], [5.48, 9.596, 13.353], [6.732, 3.78, 22.945], [5.067, 7.603, 20.379], [1.484, 6.44, 24.043], [8.474, 5.191, 22.464], [6.736, 7.588, 24.47], [8.472, -0.06, 22.452], [-0.266, 7.586, 24.466], [3.411, 9.029, 20.856], [-0.266, 3.777, 22.94], [6.122, 0.585, 14.91], [5.402, 0.583, 17.771], [3.65, 7.23, 16.539], [4.987, 7.91, 22.654], [5.179, 3.015, 18.981], [1.483, 5.19, 22.46], [-0.391, 4.219, 20.625], [9.605, 7.981, 17.366], [6.731, 2.335, 24.468], [6.733, 9.026, 22.935], [8.48, 2.664, 22.652], [8.231, 5.123, 20.231], [8.483, 7.91, 22.651], [-0.267, 9.025, 22.937], [6.728, -0.107, 24.41], [9.566, 1.341, 19.905], [4.997, -0.026, 19.74], [-0.335, 9.061, 20.883], [8.48, 1.19, 24.038], [4.982, 2.664, 22.654], [1.482, 8.493, 20.362], [4.985, 5.192, 22.462], [-0.16, 3.726, 16.912], [3.515, 6.304, 20.321], [6.75, 2.144, 18.206], [1.436, 9.629, 18.781], [3.235, -0.11, 24.408], [1.485, 2.661, 22.649], [-0.266, 2.334, 24.461], [8.519, -0.26, 20.249], [4.981, -0.059, 22.45], [3.234, 7.585, 24.466], [6.822, 3.867, 20.841], [1.484, 7.911, 22.651], [8.814, 9.25, 18.533], [4.985, 6.439, 24.048], [4.49, 5.086, 15.597], [4.532, 0.931, 16.04], [4.982, 1.186, 24.038], [2.813, -0.017, 16.912], [3.252, 3.845, 20.894], [-0.274, -0.107, 24.408], [4.946, 4.544, 20.106], [6.571, 9.076, 20.834], [1.708, 5.113, 20.332], [6.438, 6.189, 20.035], [0.952, 6.832, 19.557], [8.916, 6.221, 18.478], [6.731, 5.144, 24.426], [8.483, 6.441, 24.047], [3.231, 2.333, 24.468], [3.234, 3.777, 22.942], [1.481, -0.062, 22.455], [1.498, 3.812, 18.95], [3.234, 5.143, 24.417], [3.925, 9.878, 14.706], [8.11, 0.706, 15.12], [8.253, 3.737, 18.535], [1.391, 3.994, 14.828], [5.655, 2.713, 16.372], [0.782, 8.556, 16.514], [2.166, 2.677, 14.515], [4.543, 5.43, 18.083], [2.104, 0.402, 18.244], [8.645, 5.04, 16.829], [3.158, 0.856, 19.246], [3.346, 2.557, 15.442], [6.422, 8.392, 14.848], [1.044, 1.418, 17.91], [4.924, 8.762, 18.838], [7.853, 7.962, 14.975], [8.75, 9.173, 15.48], [8.035, 7.069, 16.253], [2.5, 8.621, 15.614], [2.334, 5.183, 16.884], [8.391, 7.335, 13.733], [3.798, 5.742, 16.832], [7.114, 4.619, 15.648], [8.159, 1.41, 16.907], [8.945, 6.251, 11.956], [2.798, 6.961, 11.518], [1.408, 1.453, 14.297]]}, "run_times": ["melt and quench of 2 cells with the learned potential PET-MAD, 64 runs (170 atoms): 2,089 to 5,265 s each on 4 vCPUs (AMD EPYC, Intel Xeon).", "r²SCAN relaxation, 128 runs (170 atoms): 126 to 1,198 s each on 16 vCPUs (AMD EPYC, Intel Xeon).", "HSE06 single point, 4 runs (170 atoms): 763 to 935 s each on 16 vCPUs (Intel Xeon)."]}